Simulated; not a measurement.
{"material": "amorphous SiO₂/largely crystalline HfO₂ with an oxide layer of 75% Ba and 25% Yb", "family": "dipole layers between amorphous silica and largely crystalline hafnia", "design": {"dopant": "Yb", "codopant": "Ba", "share": 75}, "added_cations_1e14_per_cm2": {"Ba": 5.44, "Yb": 1.81}, "method": "Learned potentials made this structure. NEP89 quenched the two films, and PET-MAD relaxed them, and then, with every mass set to 25 u, melted the middle of the stack at 5000 K, held it at 3200 K for 4.5 ps, cooled it to 1400 K in 9 ps and then to 100 K, and relaxed it. r²SCAN in VASP at 420 eV (PAW, Γ point, dipole correction) then relaxed it for up to 12 steps, towards 0.12 eV/Å. Atoms tagged 0 stayed where the potentials put them, and those tagged 2 moved as one body. A threshold shift is the vacuum step of a blank, which is the same stack with a layer of HfO₂, less this stack's. The learned potential is poor for open 4f shells, so it melted Lu in place of Yb, and only the DFT relaxation tells the two apart. There Yb is trivalent, with its 4f electrons held in the core, so their levels are left out of the gap. Our DFT code has no PAW file of Eu, Gd or Yb with 4f in the core, so VASP calculated these cells. The undoped ones are our DFT code's.", "check_against_measurements": "This method missed its check: for six elements, differences between mean shifts were 0.32 V off, where 0.25 was allowed and predicting no change gives 0.44. That supports a large change's direction, and not its size. The other quantities are unchecked. No measured shift was compared for Ba. No measured shift was compared for Yb.", "limits": "There is no silicon channel, gate metal or fixed charge, and the layer was put at the interface by hand. The potentials have no explicit long-range electrostatics. PET-MAD's energies favour large dipoles more than r²SCAN's do, so it probably exaggerates differences between layers. The slab's free faces can set its gap. The melt's height is fixed by an assumed volume for each oxide, which the added thickness mostly repeats.", "note": "This is one small glass. Its step scatters from glass to glass by 0.6 to 1.2 V, depending on the layer, so only the mean of many is a prediction. A state's shares are of its weight inside VASP's PAW spheres, and another division would give other shares.", "zero_of_the_shifts": "The blank only adds HfO₂ to HfO₂, which should shift nothing, yet its vacuum step lies 0.26 ± 0.05 V from that of the stack with no layer, for an unknown cause. So the zero of these shifts is unsure by about that much, and those from the blank were mostly more negative than the measured ones.", "threshold_shift_of_all_cells_V": {"mean": -1.179, "standard_error": 0.086, "cells": 127, "mean_from_the_stack_with_no_layer": -0.911}, "r2SCAN": {"vacuum_step_hafnia_less_silica_eV": -0.206, "slab_gap_eV": 3.914, "highest_filled_state_shares": {"O": 0.97, "Si": 0.01, "Hf": 0.0, "Yb": 0.01, "Ba": 0.01}, "lowest_empty_state_shares": {"O": 0.14, "Si": 0.0, "Hf": 0.86, "Yb": 0.0, "Ba": 0.0}, "threshold_shift_V": -1.722, "largest_force_left_eV_per_angstrom": 0.154, "dopants": {"Ba": {"effective_coordination_number": 5.88, "oxygen_bond_angstrom": 2.721, "share_of_its_oxygens_on_Si": 0.55, "share_of_its_oxygens_on_Hf": 0.48}, "Yb": {"effective_coordination_number": 5.52, "oxygen_bond_angstrom": 2.264, "share_of_its_oxygens_on_Si": 0.36, "share_of_its_oxygens_on_Hf": 0.64}}, "Si_O_Si_bridges": 43, "oxygens_on_one_Si": 10, "O_O_bonds": 0}, "structure_from_the_learned_potentials": {"cell_angstrom": [10.5, 10.5, 29.0], "elements": "O O O O Si O O Si Si Si O O Si O O O O Si Si O O O O O Si Si O Si O O O O O Si Si Si O Si Si Si Si O O O O O O Si O O O O O O O O O O Si Si Si O O Si O O Si O O O Si O O O O O Hf O O Hf O O O O Hf O O O O O O O Hf O Hf O Hf O O Hf O O Hf Hf Hf Hf O Hf Hf O O Hf O O Hf O O O O O O Hf Hf O Hf O O O O O Hf Hf Hf O O Hf O Hf O O Hf O O O Yb O Yb Ba O Ba O O Ba O Ba Ba O O O O Ba", "tags": "10110100000110001001000101100101011111111000110110010101111011101001000121111222212212211111221112221112111221121212212121112112121222221221122211111111111111111", "positions_angstrom": [[2.507, 6.677, 10.096], [8.428, 9.501, 7.194], [1.26, 2.57, 9.395], [0.836, 6.319, 12.599], [6.46, 1.243, 5.717], [7.567, 6.944, 15.042], [7.334, 5.438, 5.434], [0.918, 10.482, 6.232], [5.293, 10.36, 7.962], [8.407, 6.592, 5.893], [3.147, 2.494, 5.8], [9.118, 4.822, 12.311], [6.651, 9.8, 10.297], [2.041, 4.934, 5.771], [6.105, 4.55, 7.684], [6.341, 0.931, 7.31], [5.268, 10.278, 9.559], [0.314, 2.493, 8.044], [7.405, 8.448, 7.889], [2.091, 9.797, 9.899], [0.814, 1.424, 6.954], [8.409, 8.034, 5.062], [5.873, 8.886, 7.501], [4.702, 5.297, 9.785], [0.693, 5.272, 6.638], [5.061, 10.468, 12.593], [5.17, 1.507, 12.05], [3.574, 0.929, 5.846], [9.287, 2.164, 8.437], [5.412, 2.838, 9.576], [3.861, 0.274, 7.321], [3.615, 9.908, 12.092], [2.281, 0.068, 5.334], [0.749, 9.429, 9.054], [0.747, 7.84, 13.295], [0.086, 5.099, 11.8], [3.352, 3.043, 11.028], [1.065, 6.566, 9.427], [9.096, 1.175, 9.805], [8.823, 7.949, 15.234], [2.145, 10.092, 11.502], [7.872, 6.982, 7.385], [10.147, 10.115, 5.283], [5.003, 0.852, 5.048], [6.338, 9.682, 11.876], [0.26, 7.964, 9.511], [0.218, 3.897, 7.303], [4.976, 2.878, 11.218], [1.62, 1.162, 11.7], [9.927, 5.966, 5.867], [1.153, 6.205, 7.866], [5.03, 7.509, 11.025], [7.592, 0.254, 5.057], [1.117, 9.089, 12.284], [3.555, 4.084, 7.811], [7.62, 0.561, 9.958], [3.658, 5.709, 12.284], [8.165, 9.452, 15.468], [1.801, 2.623, 10.946], [6.264, 4.364, 6.052], [3.963, 6.379, 10.817], [10.139, 10.477, 9.543], [0.092, 5.482, 10.192], [4.898, 4.13, 8.725], [9.318, 2.153, 11.025], [6.743, 2.852, 5.603], [3.355, 4.049, 6.186], [1.049, 3.747, 11.898], [0.94, 9.397, 7.436], [4.732, 4.597, 5.497], [8.635, 9.6, 5.585], [7.404, 8.55, 9.526], [4.688, 9.654, 22.137], [3.788, 9.704, 18.13], [8.811, 8.033, 20.352], [0.527, 5.663, 19.186], [9.984, 1.143, 18.631], [7.456, 0.908, 23.897], [2.159, 9.652, 21.931], [0.916, 2.654, 23.519], [7.456, 7.91, 23.908], [7.673, 6.071, 18.624], [7.456, 4.403, 23.903], [5.013, 4.408, 23.945], [2.009, 3.041, 16.557], [5.013, 7.902, 23.948], [4.692, 2.656, 22.132], [6.189, 8.277, 19.381], [8.746, 1.029, 20.336], [0.575, 3.529, 15.352], [3.167, 4.556, 20.315], [2.479, 4.95, 17.374], [6.161, 2.655, 23.526], [9.935, 9.654, 22.14], [4.498, 4.893, 16.672], [3.82, 2.908, 18.308], [7.306, 2.728, 19.798], [5.014, 0.907, 23.948], [7.408, 6.163, 21.948], [6.16, 9.654, 23.529], [5.976, 0.759, 16.724], [3.477, 7.695, 20.355], [8.059, 0.723, 16.396], [0.911, 6.155, 23.522], [2.496, 2.777, 19.802], [2.551, 9.394, 19.679], [8.454, 10.122, 18.175], [3.573, 7.904, 22.417], [6.156, 6.155, 23.529], [8.301, 2.423, 18.041], [0.984, 2.638, 18.504], [8.82, 7.906, 22.43], [0.88, 10.373, 19.133], [7.406, 9.656, 21.944], [9.283, 6.139, 19.802], [4.69, 6.156, 22.129], [10.269, 4.408, 23.95], [8.771, 4.278, 20.367], [2.21, 7.908, 23.895], [4.632, 6.21, 18.268], [9.936, 6.158, 22.136], [5.991, 6.229, 19.712], [7.441, 9.695, 19.812], [3.355, 0.944, 20.15], [3.576, 4.406, 22.414], [3.158, 1.344, 16.418], [9.748, 8.147, 13.823], [2.163, 2.657, 21.931], [7.634, 1.947, 14.883], [2.21, 4.401, 23.888], [4.524, 1.02, 18.094], [3.578, 0.905, 22.414], [8.824, 4.407, 22.429], [10.27, 0.906, 23.948], [9.939, 2.658, 22.136], [0.915, 9.652, 23.521], [6.039, 4.224, 19.828], [8.827, 0.906, 22.426], [2.21, 0.902, 23.885], [6.04, 3.8, 16.248], [2.447, 6.172, 19.096], [2.16, 6.161, 21.935], [10.267, 7.903, 23.952], [7.412, 2.66, 21.942], [5.451, 2.049, 15.056], [5.185, 0.015, 14.169], [2.753, 5.653, 14.112], [5.626, 8.429, 16.453], [1.814, 7.939, 18.476], [1.186, 9.25, 16.465], [1.872, 7.644, 14.422], [3.457, 3.781, 15.21], [7.935, 4.208, 10.084], [10.087, 0.961, 16.587], [9.841, 2.11, 13.536], [8.656, 4.738, 16.388], [4.442, 6.301, 15.276], [5.953, 3.924, 11.905], [9.802, 7.411, 16.366], [6.177, 0.966, 19.486], [6.314, 6.332, 12.915]]}, "structure_after_r2SCAN": {"cell_angstrom": [10.5, 10.5, 29.0], "elements": "O O O O Si O O Si Si Si O O Si O O O O Si Si O O O O O Si Si O Si O O O O O Si Si Si O Si Si Si Si O O O O O O Si O O O O O O O O O O Si Si Si O O Si O O Si O O O Si O O O O O Hf O O Hf O O O O Hf O O O O O O O Hf O Hf O Hf O O Hf O O Hf Hf Hf Hf O Hf Hf O O Hf O O Hf O O O O O O Hf Hf O Hf O O O O O Hf Hf Hf O O Hf O Hf O O Hf O O O Yb O Yb Ba O Ba O O Ba O Ba Ba O O O O Ba", "tags": "10110100000110001001000101100101011111111000110110010101111011101001000121111222212212211111221112221112111221121212212121112112121222221221122211111111111111111", "positions_angstrom": [[2.525, 6.691, 10.044], [8.428, 9.501, 7.194], [1.314, 2.607, 9.337], [0.894, 6.458, 12.511], [6.46, 1.243, 5.717], [7.663, 7.353, 14.912], [7.334, 5.438, 5.434], [0.918, 10.482, 6.232], [5.293, 10.36, 7.962], [8.407, 6.592, 5.893], [3.147, 2.494, 5.8], [9.25, 4.85, 12.391], [6.671, 9.81, 10.304], [2.041, 4.934, 5.771], [6.105, 4.55, 7.684], [6.341, 0.931, 7.31], [5.298, 10.31, 9.56], [0.314, 2.493, 8.044], [7.405, 8.448, 7.889], [2.186, 9.884, 9.815], [0.814, 1.424, 6.954], [8.409, 8.034, 5.062], [5.873, 8.886, 7.501], [4.711, 5.314, 9.764], [0.693, 5.272, 6.638], [5.139, 10.578, 12.606], [5.271, 1.622, 12.083], [3.574, 0.929, 5.846], [9.287, 2.164, 8.437], [5.492, 2.876, 9.586], [3.861, 0.274, 7.321], [3.69, 10.053, 12.086], [2.281, 0.068, 5.334], [0.8, 9.475, 9.056], [0.829, 7.983, 13.168], [0.17, 5.195, 11.78], [3.432, 3.081, 10.961], [1.072, 6.604, 9.412], [9.124, 1.194, 9.819], [8.944, 8.318, 15.063], [2.25, 10.201, 11.415], [7.872, 6.982, 7.385], [10.147, 10.115, 5.283], [5.003, 0.852, 5.048], [6.369, 9.728, 11.89], [0.308, 8.019, 9.524], [0.218, 3.897, 7.303], [5.041, 2.961, 11.213], [1.696, 1.256, 11.622], [9.927, 5.966, 5.867], [1.153, 6.205, 7.866], [5.027, 7.588, 10.919], [7.592, 0.254, 5.057], [1.214, 9.198, 12.146], [3.555, 4.084, 7.811], [7.662, 0.559, 9.982], [3.673, 5.781, 12.235], [8.426, 9.87, 15.243], [1.879, 2.706, 10.865], [6.264, 4.364, 6.052], [3.98, 6.424, 10.772], [10.197, 10.524, 9.55], [0.06, 5.557, 10.172], [4.898, 4.13, 8.725], [9.368, 2.191, 11.021], [6.743, 2.852, 5.603], [3.355, 4.049, 6.186], [1.153, 3.865, 11.761], [0.94, 9.397, 7.436], [4.732, 4.597, 5.497], [8.635, 9.6, 5.585], [7.42, 8.56, 9.525], [5.129, 10.253, 21.729], [4.226, 10.256, 17.879], [9.26, 8.604, 19.95], [1.01, 6.189, 18.862], [10.377, 1.719, 18.207], [7.898, 1.506, 23.488], [2.6, 10.251, 21.523], [1.358, 3.253, 23.111], [7.898, 8.509, 23.5], [8.091, 6.612, 18.27], [7.898, 5.002, 23.495], [5.455, 5.007, 23.537], [2.485, 3.469, 16.254], [5.455, 8.501, 23.54], [5.134, 3.255, 21.724], [6.638, 8.826, 19.044], [9.221, 1.628, 19.94], [1.296, 4.193, 14.859], [3.61, 5.125, 19.921], [2.893, 5.463, 16.984], [6.603, 3.254, 23.117], [10.377, 10.252, 21.732], [4.938, 5.332, 16.433], [4.209, 3.461, 17.917], [7.752, 3.297, 19.433], [5.456, 1.505, 23.54], [7.849, 6.762, 21.54], [6.602, 10.253, 23.121], [6.345, 1.256, 16.494], [3.875, 8.287, 19.967], [8.337, 1.181, 16.086], [1.353, 6.754, 23.113], [2.883, 3.378, 19.432], [2.907, 9.962, 19.31], [8.941, 10.66, 17.833], [4.015, 8.503, 22.008], [6.598, 6.754, 23.121], [8.683, 2.953, 17.66], [1.401, 3.176, 18.113], [9.262, 8.505, 22.022], [1.278, 10.943, 18.683], [7.848, 10.255, 21.536], [9.746, 6.718, 19.378], [5.132, 6.755, 21.721], [10.71, 5.007, 23.542], [9.208, 4.872, 19.964], [2.651, 8.506, 23.487], [5.052, 6.731, 17.957], [10.378, 6.757, 21.728], [6.457, 6.782, 19.372], [7.886, 10.238, 19.441], [3.738, 1.554, 19.784], [4.018, 5.004, 22.005], [3.619, 1.794, 16.13], [9.827, 8.348, 13.633], [2.605, 3.256, 21.523], [7.866, 2.264, 14.521], [2.652, 5.0, 23.48], [4.939, 1.558, 17.862], [4.02, 1.504, 22.006], [9.266, 5.005, 22.02], [10.711, 1.505, 23.54], [10.381, 3.257, 21.728], [1.357, 10.251, 23.112], [6.47, 4.765, 19.409], [9.268, 1.504, 22.017], [2.651, 1.501, 23.476], [6.458, 4.25, 15.873], [2.911, 6.742, 18.739], [2.602, 6.76, 21.527], [10.709, 8.502, 23.544], [7.854, 3.259, 21.534], [5.665, 2.454, 14.773], [5.292, 0.186, 14.173], [2.798, 5.833, 14.124], [5.749, 8.918, 16.145], [2.205, 8.486, 18.121], [1.271, 9.629, 16.181], [1.931, 7.845, 14.316], [3.995, 4.106, 14.992], [7.983, 4.238, 10.174], [10.406, 1.551, 16.145], [10.178, 2.344, 13.463], [8.927, 5.165, 16.027], [4.666, 6.687, 15.032], [5.997, 4.018, 11.918], [9.934, 7.8, 16.21], [6.622, 1.527, 19.186], [6.276, 6.486, 12.933]]}, "run_times": ["melt and quench of 2 cells with the learned potential PET-MAD, 64 runs (161 atoms): 2,278 to 5,481 s each on 4 vCPUs (AMD EPYC, Intel Xeon).", "r²SCAN relaxation in VASP, 127 runs (161 atoms): 1,347 to 9,140 s each on 16 vCPUs (AMD EPYC, Intel Xeon).", "HSE06 single point in VASP, 4 runs (161 atoms): 1,898 to 2,344 s each on 16 vCPUs (AMD EPYC)."]}